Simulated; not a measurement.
{"formula": "NiSbP", "space_group": "P2_1/c", "property": "electric field gradients and quadrupole couplings", "method": {"name": "r²SCAN", "program": "our DFT code", "known_error": "In our tests on 74 crystals, 83 quadrupole couplings of various elements lay typically 10% from the measured ones, and within 25% four times in five, though small ones can be far off."}, "notes": ["The gradients are for atoms at rest. Vzz is the tensor's principal value of largest size. A coupling is the size of eQVzz/h, for the isotope's tabulated quadrupole moment Q (Stone, IAEA, INDC(NDS)-0833, 2021).", "Spin–orbit coupling is left out, which can move the gradients at and beside Sb. In our tests it moved some heavy elements' by next to nothing, and Bi's in Bi₂Se₃ by over half.", "The gradient at Ni is less sure than the known error says. In our repeats of gradients over 0.3 × 10²¹ V/m² that passed our other checks, our DFT code's and VASP's sizes differed by over a quarter at 17 of 48 sites of Ni and 12 of 44 of Ir, against 4% of all others."], "caution": "Some of these results are doubtful; see the notes after them.", "values": {"sites": {"Ni": {"Vzz_1e21_V_per_m2": -0.76, "asymmetry": 0.76, "isotope": "61Ni", "quadrupole_coupling_size_MHz": 2.96, "highest_NQR_line_MHz": 1.62}, "Sb": {"Vzz_1e21_V_per_m2": 7.41, "asymmetry": 0.65, "Vzz_axis": "towards a neighbouring P", "isotope": "121Sb", "quadrupole_coupling_size_MHz": 97.4, "highest_NQR_line_MHz": 27.3}, "P": {"Vzz_1e21_V_per_m2": 3.67, "asymmetry": 0.3}}}, "structure": {"cell": {"a": 6.036, "b": 5.889, "c": 6.056, "beta": 105.58}, "sites": [["Ni", "4e", 0.2212, 0.0203, 0.2374], ["Sb", "4e", 0.3448, 0.6253, 0.1517], ["P", "4e", 0.1373, 0.1383, 0.8649]], "relaxed_in": "r²SCAN", "starting_structure": "a calculated one from the Alexandria database"}, "ground_state": {"method": "r²SCAN", "program": "our DFT code", "energy_above_hull_meV_per_atom": 71, "magnetic_order": "none"}, "notes_on_the_results": {"notes": ["By Löwdin's projections, Sb's p orbital along the axis of Vzz holds 0.96 electrons, and the two across it 1.13 each on average. These counts move charge from anions to cations, so they compare only between sites with like neighbours, and to about 0.03 electron. In our tests an imbalance of under 0.2 electron followed the gradient poorly.", "At Ni and P, a coarser mesh of k-points may change the gradient by up to a quarter, or by 0.04 × 10²¹ V/m² where it is small."]}, "run_times": {"this_property": ["Our DFT code, r²SCAN single point with electric field gradients, 2 runs (12 atoms): 16 s (448 k-points) and 40 s (924 k-points) on 16 vCPUs (Intel Xeon).", "Our DFT code, r²SCAN single point (12 atoms, 448 k-points): 24 s on 16 vCPUs (Intel Xeon).", "Together these used 21 vCPU-minutes."]}}